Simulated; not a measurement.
{"formula": "Ag2NpO4", "space_group": "C2/m", "property": "magnetic ground state among collinear orders", "method": {"name": "r²SCAN+U (U = 1 eV on Np)", "program": "dft", "known_error": "Our tests don't give its error for the magnetic order of a compound of Np or Pu, and it can choose the wrong order, or give one to a crystal that really has none."}, "notes": ["The moments are spins alone, and a site's is that within a sphere whose radius is about 0.4 of its atom's shortest bond.", "A label such as O1 counts that element's sites, in the structure's order.", "The values with spin–orbit coupling rest on a further run, with no atom moved and the spins started along c. All the others leave it out. A small change in an actinide's spin doesn't show that the coupling matters little.", "The moments on neptunium are the spins alone, without the orbital moment, which opposes the spin and is usually as large or larger. The real moments on neptunium, and their order, may be quite different, or they may vanish.", "With spin–orbit coupling a gap in r²SCAN+U is usually too narrow, so it needn't be nearer the real one than the gap without."], "caution": "Some of these results are doubtful; see the notes after them.", "values": {"magnetic_order": "antiferromagnetic", "kind_of_order_is_decided_in_this_method": true, "net_moment_μB_per_formula_unit": 0.0, "site_moments_μB": {"Np": [0.95, -0.95], "O1": [0.05, -0.05]}, "with_spin_orbit": {"sizes_of_spin_moments_μB": {"Np": 0.87}}, "without_it_on_the_same_k_points": {"sizes_of_spin_moments_μB": {"Np": 0.95}}, "list_of_orders": [{"order": "the ground state's order (spins opposed in all of the Np–Np pairs at 3.49 Å, none at 5.14 Å and half at 6.54 Å)", "energy_meV_per_magnetic_atom": -5.3}, {"order": "spins opposed in all of the Np–Np pairs at 3.49 Å, all at 5.14 Å and half at 6.54 Å", "energy_meV_per_magnetic_atom": -5.2}, {"order": "spins opposed in half of the Np–Np pairs at 3.49 Å, none at 5.14 Å and 1/4 at 6.54 Å", "energy_meV_per_magnetic_atom": -2.6}, {"order": "spins opposed in none of the Np–Np pairs at 3.49 Å, all at 5.14 Å and all at 6.54 Å", "energy_meV_per_magnetic_atom": -0.7}, {"order": "parallel spins", "energy_meV_per_magnetic_atom": 0}]}, "structure": {"cell": {"a": 12.773, "b": 3.491, "c": 5.138, "beta": 114.68}, "sites": [["Ag", "4i", 0.2993, 0, 0.2619], ["Np", "2a", 0, 0, 0], ["O", "4i", 0.1421, 0, 0.3375], ["O", "4i", 0.4433, 0, 0.1581]], "relaxed_in": "r²SCAN+U (U = 1 eV on Np)", "starting_structure": "a calculated one from the Alexandria database"}, "ground_state": {"method": "r²SCAN+U", "program": "dft", "energy_above_hull_meV_per_atom": 0}, "notes_on_the_results": {"notes": ["By their coarse meshes of k-points, the list's energies can be several meV off.", "Spins are opposed in all of the Np–Np pairs at 3.49 Å. The spins form alternating (110) layers, 3.3 Å apart.", "This is the lowest state found from eight collinear starts. The list's distances and energies, per Np, are from rougher runs with fewer k-points, on the structure relaxed from parallel spins. With the two compared states relaxed and with the full k-points, this state lies 5.3 meV per Np below parallel spins. The list leaves out further states, from −0.6 up.", "The electrons with a U may settle in several states, and this is the lowest that a search found in this cell."]}}